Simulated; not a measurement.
{"formula": "SmIr4B4", "space_group": "P4_2/n", "property": "Mössbauer parameters", "of": {"nucleus": "193Ir"}, "method": {"name": "r²SCAN", "program": "our DFT code", "known_error": "These runs use's own PAW data, which differ from the ground state's."}, "notes": ["Spin–orbit coupling is left out, which can move the gradients at and beside Ir. In our tests it moved some heavy elements' by next to nothing, and Bi's in Bi₂Se₃ by over half.", "Where the asymmetry is near 1, the signs and Vzz's axis say little.", "The remaining notes are on the crystal's structure and ground state.", "Sm is calculated as trivalent, with its 4f electrons held in the core, so their moment and levels are left out. Its PAW file is pslibrary's, regenerated with an added f projector that was set by agreement with VASP.", "The ground state's values with spin–orbit coupling are our DFT code's without it, plus the changes that VASP finds in r²SCAN, since our DFT code can't add it with our PAW files that hold 4f electrons in the core."], "values": {"sites": {"Ir": {"isomer_shift_mm_per_s": 0.1, "quadrupole_splitting_mm_per_s": 1.99, "Vzz_1e21_V_per_m2": 11.2, "asymmetry": 0.99}}}, "structure": {"origin_choice": 2, "cell": {"a": 7.637, "c": 3.962}, "sites": [["Sm", "2a", 0.25, 0.25, 0.25], ["Ir", "8g", 0.09, 0.6408, 0.1401], ["B", "8g", 0.0282, 0.9076, 0.1416]], "relaxed_in": "r²SCAN", "starting_structure": "a calculated one from the Materials Project"}, "ground_state": {"method": "r²SCAN", "program": "our DFT code", "energy_above_hull_meV_per_atom": 0, "magnetic_order_without_4f_moments": "none"}, "notes_on_the_results": {"notes": ["The parameters are for atoms at rest. Velocities are for the γ ray of 73 keV. The splitting has the sign of eQVzz, for the ground level's tabulated quadrupole moment Q of +751 mb (Stone, IAEA, INDC(NDS)-0833, 2021).", "At Ir the asymmetry is so near 1 that the quadrupole splitting and Vzz have no sign.", "By Löwdin's projections in our DFT code, Ir's d orbitals hold 7.84 electrons, and dxy + dx²−y² − (dxz + dyz)/2 − dz² is +0.11, with z along the axis of Vzz. These counts move charge from anions to cations, so they compare only between sites with like neighbours, and to about 0.03 electron. A positive imbalance makes Vzz more positive, but uneven p orbitals, which aren't counted, often outweigh it.", "The isomer shift is against Ir metal, from the density at the nucleus by a straight line that is fitted to the measured shifts of 7 sites. So few sites make the known error itself unsure, and five of them are complex ions, which we calculated in salts of our own choice. Any hyperfine field from the 4f moments of Sm is left out."]}, "run_times": {"this_property": ["Our DFT code, r²SCAN single point with electric field gradients (18 atoms, 784 k-points): 55 s on 4 vCPUs (Intel Xeon).", "Our DFT code, r²SCAN single point with electric field gradients on a coarser k-mesh as a check (18 atoms, 400 k-points): 72 s on 4 vCPUs (Intel Xeon).", "Our DFT code, r²SCAN single point (18 atoms, 400 k-points): 13 s on 16 vCPUs (AMD EPYC).", "Together these used 12 vCPU-minutes."]}}